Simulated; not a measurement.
{"formula": "HfPd8Sb2", "space_group": "Immm", "property": "optical response and colour of a metal", "method": {"name": "r²SCAN", "program": "dft", "known_error": "In our tests on 21 metals, its reflectance near 633 nm missed the measured one by 4 percentage points in the median, but by 19 to 28 in copper, TiN and AuAl₂, and in an earlier test by 38 in VN."}, "notes": ["The spectrum is that of independent particles, without local fields or spin–orbit coupling. The free electrons' damping isn't calculated, but taken as 0.1 eV. The transitions between bands are smeared by 0.1 eV, and their lifetimes, which would smooth peaks and dips, are left out.", "A reflectance is a flat surface's at normal incidence, and the colour is that of its mirror reflection in daylight. They and ε are means over polarisations. The film is free-standing and has that mean ε, and the sunlight is AM1.5G. The sphere is far smaller than the wavelength, and a value for a range is a mean over photon energy.", "The lowest plasmon is taken as the first energy at which ε₁ rises through zero with an ε₂ under 2, or under 5 if that zero is sharp."], "structure": {"cell": {"a": 3.998, "b": 7.509, "c": 12.406}, "sites": [["Hf", "2a", 0, 0, 0], ["Pd", "4h", 0, 0.2232, 0.5], ["Pd", "4j", 0.5, 0, 0.1497], ["Pd", "8l", 0, 0.2618, 0.1655], ["Sb", "4i", 0, 0, 0.3298]], "relaxed_in": "r²SCAN", "starting_structure": "a calculated one from the Alexandria database"}, "values": {"unscreened_plasma_energy_of_free_electrons_eV": 2.87, "least_unscreened_plasma_energy_over_polarisations_eV": 2.25, "polarisation_of_plasmon_and_onset": "along b", "lowest_plasmon_eV": null, "interband_onset_eV": null, "reflectance_percent": {"450 nm": 52, "550 nm": 52, "633 nm": 56, "650 nm": 56}, "permittivity_at_633_nm": {"ε1": -1.1, "ε2": 22}, "interband_ε2": {"0.5 eV": 71, "0.75 eV": 41, "1 eV": 36, "1.25 eV": 29, "1.5 eV": 29, "2 eV": 21, "3 eV": 14, "5 eV": 8.4}, "plasmonic_quality_−ε1/ε2_at_633_nm": 0.05, "colour_CIELAB": {"L*": 78, "a*": 2, "b*": 1, "C*": 2}, "sunlight_absorbed_by_an_opaque_piece_percent": 42, "daylight_through_a_10_nm_film_percent": 23, "width_of_hyperbolic_range_eV": 0.0, "absorption_of_a_small_sphere_in_water_um2_per_um3": {"400 to 700 nm": 15, "700 to 1350 nm": 4.6}, "mean_interband_ε2_from_800_to_2500_nm": 38}, "ground_state": {"method": "r²SCAN", "program": "dft", "energy_above_hull_meV_per_atom": 33, "magnetic_order": "none"}, "notes_on_the_results": {"notes": ["The free electrons' plasma energy is 2.87 eV (2.3 along a, 3.5 along b and 2.7 along c). The plasmon is given for light polarised along b, where the crystal conducts best. That polarisation's ε₁ first rises through zero at 1.39 eV, but with an ε₂ of 24 that is too damped to count as a plasmon. That polarisation has no plasmon up to 24 eV.", "For light polarised along b, the ε₂ of the transitions between bands is already over 1 at 0.3 eV, the lowest energy that is looked at, so no onset is given.", "At 633 nm, by axis, ε is 0.36 + 20i along a, −4.9 + 24i along b and 1.3 + 21i along c. Depending on the polarisation, it reflects 53% along a, 61% along b and 54% along c, a contrast of 8 points.", "The absorption of a small sphere of it in water has no strong, clear peak between 0.5 and 5 eV, but rises to 57 μm² per μm³ by 5 eV. The sphere's plasmon needs ε₁ near −3.5 and a small ε₂.", "From 1.60 eV to 2.80 eV, ε₁ is negative for one polarisation and positive for another, and that is the widest of several such stretches. But to count as hyperbolic it has to be larger in size than ε₂ in both, and no such range is 0.05 eV wide. Within that stretch it comes nearest at 2.32 eV, where ε is 1.9 + 19i along a, −2.6 + 17i along b and 2.8 + 19i along c."]}, "run_times": {"this_property": ["r²SCAN single point with independent-particle optics (11 atoms, 324 k-points, 162-point k-mesh for the optics, 202 bands, k·p interpolation between the k-points): 2.6 min on 4 vCPUs (AMD EPYC)."]}}